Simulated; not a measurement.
{"formula": "Cs2MgGe3Se8", "space_group": "P2_12_12_1", "property": "relaxed structure and ground state", "method": {"name": "vdW-DF2", "program": "VASP 6.6.1", "in_general": "The crystal is relaxed with density functional theory in VASP, a plane-wave PAW code, using vdW-DF2, a nonlocal van der Waals functional, with spin. DFT starts from a learned potential's guess (PET-MAD or PET-OMat) where that lies near the starting structure, and from the starting structure too where the guess goes far. A few collinear magnetic orders are tried wherever a moment survives, and the relaxation keeps the starting symmetry unless such an order lowers it. All this is at 0 K, for perfectly ordered crystals, without zero-point energy, spin–orbit coupling or a Hubbard U. VASP gives the energies, forces and stresses, and our own optimiser moves the atoms and the cell, with the stress corrected for the finite cutoff."}, "values": {"volume_Å3_per_atom": 34.67, "density_g_per_cm3": 3.9, "formation_energy_eV_per_atom": -0.748, "band_gap_eV": 0.96, "least_direct_gap_eV": 0.96, "magnetic_order": "none"}, "structure": {"cell": {"a": 7.938, "b": 13.207, "c": 18.519}, "sites": [["Cs", "4a", 0.2259, 0.1904, 0.3477], ["Cs", "4a", 0.2441, 0.1251, 0.946], ["Mg", "4a", 0.0123, -0.0003, 0.6516], ["Ge", "4a", 0.0096, 0.5257, 0.3468], ["Ge", "4a", 0.235, 0.5535, 0.6777], ["Ge", "4a", 0.2426, 0.5615, 0.0182], ["Se", "4a", -0.0056, 0.4008, 0.4505], ["Se", "4a", 0.009, 0.9118, 0.2631], ["Se", "4a", 0.0089, 0.1219, 0.7642], ["Se", "4a", 0.0151, 0.1182, 0.536], ["Se", "4a", 0.219, 0.3698, 0.6424], ["Se", "4a", 0.2381, 0.1314, 0.1505], ["Se", "4a", 0.2378, 0.3775, 0.0522], ["Se", "4a", 0.2405, 0.3712, 0.8438]], "relaxed_in": "vdW-DF2", "starting_structure": "a measured one from the Crystallography Open Database", "before_relaxation": {"space_group": "P2_12_12_1", "cell": {"a": 7.663, "b": 12.724, "c": 17.772}, "sites": [["Cs", "4a", 0.2306, 0.1874, 0.3483], ["Cs", "4a", 0.2442, 0.1261, 0.9462], ["Mg", "4a", 0.0193, 0.001, 0.6524], ["Ge", "4a", 0.0168, 0.5255, 0.3467], ["Ge", "4a", 0.235, 0.5501, 0.6776], ["Ge", "4a", 0.2399, 0.56, 0.017], ["Se", "4a", 0, 0.4027, 0.4497], ["Se", "4a", 0.0038, 0.9127, 0.2622], ["Se", "4a", 0.0089, 0.1212, 0.7677], ["Se", "4a", 0.0154, 0.1207, 0.5353], ["Se", "4a", 0.221, 0.3694, 0.6402], ["Se", "4a", 0.2285, 0.1313, 0.1501], ["Se", "4a", 0.2341, 0.3796, 0.053], ["Se", "4a", 0.2365, 0.3719, 0.8435]]}}, "measured": ["Measured at an unlisted temperature: a = 7.663 Å, b = 12.724 Å and c = 17.772 Å (Morris et al., Chemistry of Materials, 2013; COD 4001805). The relaxed volume is 12.0% larger. In the measured cell, the relaxed fractional coordinates put every atom within 0.08 Å of its measured place."], "notes_on_the_results": {"notes": ["Relaxed Cs₂MgGe₃Se₈: space group P2_12_12_1, 56 atoms in the primitive cell, 34.67 Å³ per atom, 3.90 g/cm³", "Neighbours: Cs1 has 10 Se at 3.74 to 4.47 Å [1 more Se at 4.88 Å]. Cs2 has 9 Se at 3.76 to 4.09 Å. Mg has 4 Se (2 at 2.63, 1 at 2.64 and 1 at 2.65 Å) [MgSe₄ tetrahedron, angles 99 to 115°]. Ge1, Ge2 and Ge3 have 4 Se at 2.39 to 2.54 Å [GeSe₄ tetrahedron, angles 97 to 116°]. Se1, Se2 and Se7 have 2 Ge at 2.48 to 2.54 Å (83 to 102° apart) and 3 Cs at 3.84 to 4.47 Å. Se3 and Se6 have 1 Ge at 2.39 to 2.41 Å, 1 Mg at 2.63 to 2.64 Å and 2 Cs at 3.74 to 3.94 Å. Se4 has 1 Ge at 2.40 Å, 1 Mg at 2.65 Å and 3 Cs (1 at 3.98, 1 at 4.04 and 1 at 4.09 Å). Se5 has 2 Ge at 2.49 and 2.52 Å (83° apart) and 2 Cs at 4.00 and 4.11 Å. Se8 has 1 Ge at 2.41 Å, 1 Mg at 2.63 Å and 1 Cs at 3.76 Å. The shortest Ge–Ge distance is 3.33 Å and Mg–Ge 3.79 Å.", "Formation energy: −0.748 eV per atom, from bcc Cs (space group Im-3m), hcp Mg (space group P6_3/mmc), Ge (space group Fd-3m) and trigonal Se (space group P3_121).", "Magnetism: no moments survive from a start with parallel spins.", "Band gap (vdW-DF2): 0.96 eV, direct, at Γ."]}, "run_times": {"this_calculation": ["The learned potential PET-MAD, first guess at the structure, which DFT may not use (56 atoms): 18 s on 4 vCPUs (AMD EPYC).", "VASP, vdW-DF2 single point, 2 runs (56 atoms): 13 min (4 k-points, spin-polarised, light settings) and 19 min (12 k-points) on 32 vCPUs (AMD EPYC).", "The learned potential PET-OMat, finite-difference Hessian to precondition DFT's relaxation, 2 runs (56 atoms): 17 to 18 s each on 4 vCPUs (Intel Xeon).", "VASP, vdW-DF2 relaxation, 2 runs (56 atoms): 32 min (6 k-points, 4 steps) and 54 min (4 k-points, 5 steps) on 32 vCPUs (AMD EPYC).", "VASP, vdW-DF2 single point with band energies (56 atoms, 12 k-points, bands at 43 k-points): 55 min on 32 vCPUs (AMD EPYC).", "Together these used 92 vCPU-hours."]}}